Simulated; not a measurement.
{"material": "P-31m Ta₂N(0001) on P6/mmm ZrB₂(10-11)", "family": "joints between two conductors", "design": {"substrate": "ZrB2", "film": "Ta2N", "fit": 1}, "method": "One abrupt interface between two stoichiometric slabs in vacuum, at 0 K, with the film strained to the substrate. Indices are on the axes of each space group's standard setting. Each crystal was relaxed beforehand in r²SCAN+rVV10 in VASP. The learned potential PET-MAD ranked its faces and endings, and with D3 chose the arrangement, and but for magnetic metals and some other magnets set the film's thinning and inner displacements and each slab's far face, which DFT holds as they are. r²SCAN+rVV10 in our DFT code (PAW, 480 eV, dipole correction) relaxed up to 6 Å on each side of the interface, and the same atoms of each slab alone, for up to three pairs of endings. The values are those of the pair with the highest work of separation less the cost of its two cuts, which is the potential's less what the bare slabs gain in DFT.", "check_against_measurements": {"summary": "The works were compared with published values for 30 pairs. The 6 pairs of solid elements, whose values rest on estimated surface energies, were 0.27 J/m² off (root mean square), but the 24 of a metal on a carbide, nitride or boride, mostly measured as liquid drops and then raised by 28% (the median by which the solid metals' calculated surface energies exceed their liquids' measured surface tensions), were 1.3 J/m² too high on average, and their differences hardly beat predicting none (1.15 against 1.26 J/m²). The work functions of 41 faces, nearly all of elements, were 0.31 eV off, and 0.11 eV too low on average. Works between other compounds, and the distance, are unchecked. About a fifth of the library was added after this comparison: most of its magnets, ordered alloys and semimetals, every crystal of over 24 atoms, and those with Pr, Nd or a noble gas.", "properties": {"work of separation": {"bar": "missed, with an error in a change of 1.18 J/m², against a bar of 0.45 and 1.44 for predicting no change", "least_change_taken_as_resolved": "1.45 J/m²"}, "contact potential": {"bar": "missed, with an error in a change of 0.41 eV, against a bar of 0.30 and 0.82 for predicting no change", "least_change_taken_as_resolved": "0.45 eV"}}}, "warnings": ["Nothing tests how far the two crystals would react in time, or whether this interface could be grown. Other faces, endings or oxygen contents can give very different values."], "substrate": {"formula": "ZrB2", "space_group": "P6/mmm", "lattice_lengths_A": [3.165, 3.165, 3.547], "face": "(10-11)", "cells_in_the_ending": 1, "outer_planes_before_relaxing": "B, Zr at 0.4 Å, B at 0.7 Å, B at 2.2 Å", "on_the_relaxed_bare_face": "each element's outermost atom lies at a depth of 0.0 Å for B and 0.2 Å for Zr", "bare_work_function_eV": 4.14}, "film": {"formula": "Ta2N", "space_group": "P-31m", "lattice_lengths_A": [5.279, 5.279, 4.923], "face": "(0001)", "cells_in_the_ending": 1, "outer_planes_before_relaxing": "Ta₃, N at 1.2 Å, Ta₃ at 2.4 Å", "on_the_relaxed_bare_face": "each element's outermost atom lies at a depth of 0.0 Å for Ta and 1.2 Å for N", "note": "The lattice lengths are the unstrained crystal's, and the bare levels the strained film's.", "bare_work_function_eV": 4.98}, "fit": "3 cells of Ta₂N(0001) on 5 of ZrB₂(10-11), with [01-10] along [10-1-2], in 70.9 Å² and 171 atoms; the film is strained by −0.1% and −1.9% in the plane and +1.3% along its normal", "values": {"work_of_separation_J_per_m2": 4.65, "shortest_distance_across_A": 2.16, "contact_potential_eV": 0.83}, "standard_errors": {}, "definitions": {"work_of_separation_J_per_m2": "The energy to part the interface into two relaxed slabs, with the film still strained.", "shortest_distance_across_A": "The shortest distance between an atom of the substrate and one of the film.", "contact_potential_eV": "The film's work function less the substrate's, on the bare faces that join."}, "search": ["the learned potential PET-MAD, with D3's dispersion, relaxed 32 placings of 3 pairs of endings, and has a work of separation of 5.29 J/m² for this one", "ZrB₂ ends, before relaxing and in one cell of its face, in B, Zr at 0.4 Å, B at 0.7 Å, B at 2.2 Å", "Ta₂N ends, before relaxing and in one cell of its face, in Ta₃, N at 1.2 Å, Ta₃ at 2.4 Å"], "other_endings": ["in the same DFT with Ta₂N ending in N, Ta₃ at 1.2 Å, N at 2.5 Å (the cut goes through a plane of N₂, and leaves it partly filled, with N), which ranks 0.41 J/m² behind: contact potential +0.73 eV and work of separation 3.99 J/m², with a bare work function of 4.87 eV for Ta₂N and N–B nearest across (its joined cell's furthest atom, of N, moved 1.94 Å; less sure, for a rearranged joined cell and the start of a reaction or of mixing)"], "bonding": "shortest distance across 2.16 Å (Ta–B, the film's atom first); contacts within 1.17 times their covalent radii and 0.7 Å of both atoms' shortest: Ta–B 21.1 per nm² at 2.16–2.94 Å, Ta–Zr 9.9 per nm² at 2.76–2.98 Å", "structure": {"cell_A": [[0.0, 8.965, 0.0], [-7.911, -4.483, 0.0], [0.0, 0.0, 40.32]], "symbols": "B Zr B B Zr B B Zr B B Zr B B Zr B B Zr B B Zr B B Zr B B Zr B B Zr B B Zr B B Zr B B Zr B B Zr B B Zr B B Zr B B Zr B B Zr B B Zr B B Zr B B Zr B B Zr B B Zr B B Zr B B Zr B B Zr B B Zr B B Zr B B Zr B B Zr B N N Ta Ta Ta N Ta Ta Ta N N Ta Ta Ta N Ta Ta Ta N N Ta Ta Ta N Ta Ta Ta N N Ta Ta Ta N Ta Ta Ta N N Ta Ta Ta N Ta Ta Ta N N Ta Ta Ta N Ta Ta Ta N N Ta Ta Ta N Ta Ta Ta N N Ta Ta Ta N Ta Ta Ta N N Ta Ta Ta N Ta Ta Ta", "substrate_atoms": 90, "positions_from_the_learned_potential_A": [[-6.33, 2.47, 6.76], [-4.75, 0.57, 7.01], [-4.75, 3.08, 7.24], [-4.75, 4.23, 8.79], [-6.33, 2.26, 9.19], [-4.75, 0.31, 9.49], [-4.75, 1.42, 10.96], [-4.75, 3.95, 11.32], [-6.33, 1.98, 11.68], [-6.33, 3.09, 13.12], [-4.75, 1.13, 13.47], [-4.75, 3.64, 13.84], [-6.33, 0.27, 15.26], [-6.32, 2.78, 15.65], [-4.75, 0.82, 15.96], [-4.75, 1.93, 17.47], [-6.31, -0.02, 17.72], [-6.21, 2.48, 18.19], [-3.16, 2.47, 6.76], [-1.58, 0.57, 7.01], [-1.58, 3.08, 7.24], [-1.58, 4.23, 8.79], [-3.16, 2.26, 9.19], [-1.58, 0.31, 9.49], [-1.58, 1.42, 10.96], [-1.58, 3.95, 11.32], [-3.16, 1.98, 11.68], [-3.16, 3.09, 13.12], [-1.58, 1.13, 13.48], [-1.58, 3.64, 13.85], [-3.17, 0.27, 15.27], [-3.17, 2.79, 15.65], [-1.6, 0.83, 16.01], [-1.63, 1.97, 17.49], [-3.19, -0.02, 17.72], [-3.27, 2.48, 18.17], [-4.75, -2.01, 6.76], [-3.16, 5.05, 7.01], [-3.16, -1.4, 7.24], [-3.16, -0.26, 8.79], [-4.75, -2.22, 9.19], [-3.16, 4.79, 9.49], [-3.16, 5.9, 10.96], [-3.16, -0.53, 11.32], [-4.75, -2.51, 11.68], [-4.75, -1.39, 13.12], [-3.16, 5.61, 13.48], [-3.16, -0.84, 13.83], [-4.75, 4.76, 15.29], [-4.75, -1.71, 15.58], [-3.14, 5.3, 16.01], [-3.14, 6.4, 17.59], [-4.75, 4.56, 17.71], [-4.75, -1.93, 17.85], [-7.91, -2.01, 6.76], [-6.33, 5.05, 7.01], [-6.33, -1.4, 7.24], [-6.33, -0.26, 8.79], [-0.0, 2.26, 9.19], [-6.33, 4.79, 9.49], [-6.33, -3.06, 10.96], [-6.33, -0.53, 11.32], [-7.91, -2.51, 11.68], [-0.0, 3.09, 13.12], [-6.34, -3.36, 13.48], [-6.34, -0.84, 13.83], [-0.01, 0.28, 15.29], [-0.01, 2.78, 15.67], [-6.36, 5.3, 16.01], [-6.36, -2.57, 17.57], [-0.07, -0.03, 17.76], [-0.04, 2.45, 18.33], [-1.58, 6.95, 6.76], [-7.91, 0.57, 7.01], [-7.91, 3.08, 7.24], [-7.91, 4.23, 8.79], [-1.58, 6.75, 9.19], [-0.0, 4.79, 9.49], [-7.91, 1.42, 10.96], [-7.91, 3.95, 11.32], [-1.58, 6.46, 11.68], [-1.58, 7.58, 13.12], [-0.0, 5.61, 13.48], [-0.01, 8.12, 13.85], [-1.57, 4.76, 15.29], [-1.57, 7.26, 15.67], [-7.89, 0.83, 16.01], [-7.86, 1.98, 17.49], [-1.5, 4.47, 17.77], [-1.55, 6.95, 18.33], [-0.24, 5.18, 33.55], [-5.51, 2.19, 33.56], [-3.79, 2.17, 32.59], [-6.37, 3.68, 32.56], [-6.43, 0.73, 32.59], [-0.26, 8.17, 31.33], [-4.66, 0.7, 30.13], [-4.66, 3.68, 30.14], [-7.3, 2.19, 30.13], [-0.27, 5.17, 28.88], [-5.54, 2.2, 28.88], [-3.79, 2.19, 27.62], [-6.43, 3.68, 27.6], [-6.43, 0.7, 27.61], [-0.27, 8.17, 26.39], [-4.67, 0.69, 25.15], [-4.66, 3.68, 25.16], [-7.3, 2.18, 25.17], [-0.29, 5.16, 23.89], [-5.53, 2.2, 23.9], [-3.78, 2.16, 22.6], [-6.44, 3.66, 22.62], [-6.43, 0.71, 22.67], [-0.25, 8.2, 21.43], [-4.78, 0.85, 20.05], [-4.78, 3.58, 20.27], [-7.59, 2.16, 19.97], [-2.88, 0.7, 33.55], [-0.24, 2.19, 33.56], [-6.42, -2.32, 32.59], [-1.1, 3.68, 32.56], [-1.15, 0.73, 32.59], [-2.9, 3.69, 31.33], [-7.3, -3.78, 30.13], [-7.3, -0.8, 30.14], [-2.02, 2.19, 30.13], [-2.91, 0.69, 28.88], [-0.27, 2.2, 28.88], [-6.43, -2.29, 27.62], [-1.16, 3.68, 27.6], [-1.15, 0.7, 27.61], [-2.91, 3.68, 26.39], [-7.3, -3.8, 25.15], [-7.3, -0.8, 25.16], [-2.03, 2.19, 25.16], [-2.93, 0.68, 23.9], [-0.27, 2.21, 23.9], [-6.41, -2.28, 22.63], [-1.19, 3.67, 22.6], [-1.15, 0.68, 22.71], [-2.93, 3.63, 21.36], [-7.22, -3.67, 20.28], [-7.43, -0.71, 20.31], [-1.91, 2.19, 19.97], [-5.52, 5.18, 33.55], [-2.88, 6.67, 33.56], [-1.15, 6.65, 32.59], [-3.74, -0.8, 32.56], [-3.79, 5.21, 32.59], [-5.54, -0.79, 31.33], [-2.02, 5.18, 30.13], [-2.02, -0.8, 30.14], [-4.66, -2.3, 30.13], [-5.54, 5.17, 28.88], [-2.91, 6.68, 28.88], [-1.16, 6.67, 27.62], [-3.79, -0.8, 27.6], [-3.79, 5.18, 27.61], [-5.55, -0.8, 26.39], [-2.03, 5.17, 25.15], [-2.03, -0.81, 25.17], [-4.67, -2.3, 25.16], [-5.56, 5.17, 23.9], [-2.91, 6.68, 23.89], [-1.14, 6.69, 22.65], [-3.82, -0.81, 22.6], [-3.78, 5.14, 22.69], [-5.57, -0.72, 21.39], [-2.32, 5.36, 20.28], [-2.06, -0.67, 20.31], [-4.75, -2.14, 19.98]], "relaxed_positions_A": [[-6.33, 2.47, 6.76], [-4.75, 0.57, 7.01], [-4.75, 3.08, 7.24], [-4.75, 4.23, 8.79], [-6.33, 2.26, 9.19], [-4.75, 0.31, 9.49], [-4.75, 1.42, 10.96], [-4.75, 3.95, 11.32], [-6.33, 1.98, 11.68], [-6.33, 3.09, 13.12], [-4.74, 1.14, 13.48], [-4.74, 3.66, 13.84], [-6.33, 0.29, 15.28], [-6.32, 2.81, 15.67], [-4.74, 0.85, 15.98], [-4.74, 1.96, 17.49], [-6.31, 0.01, 17.75], [-6.22, 2.53, 18.19], [-3.16, 2.47, 6.76], [-1.58, 0.57, 7.01], [-1.58, 3.08, 7.24], [-1.58, 4.23, 8.79], [-3.16, 2.26, 9.19], [-1.58, 0.31, 9.49], [-1.58, 1.42, 10.96], [-1.58, 3.95, 11.32], [-3.16, 1.98, 11.68], [-3.16, 3.09, 13.12], [-1.58, 1.14, 13.49], [-1.57, 3.66, 13.84], [-3.17, 0.29, 15.28], [-3.17, 2.81, 15.67], [-1.59, 0.85, 16.02], [-1.63, 2.01, 17.54], [-3.19, 0.04, 17.75], [-3.26, 2.55, 18.18], [-4.75, -2.01, 6.76], [-3.16, 5.05, 7.01], [-3.16, -1.4, 7.24], [-3.16, -0.26, 8.79], [-4.75, -2.22, 9.19], [-3.16, 4.79, 9.49], [-3.16, 5.9, 10.96], [-3.16, -0.53, 11.32], [-4.75, -2.51, 11.68], [-4.75, -1.39, 13.12], [-3.16, 5.61, 13.48], [-3.15, -0.82, 13.83], [-4.75, 4.76, 15.3], [-4.74, -1.68, 15.6], [-3.13, 5.32, 16.02], [-3.14, 6.45, 17.56], [-4.75, 4.61, 17.74], [-4.75, -1.89, 17.88], [-7.91, -2.01, 6.76], [-6.33, 5.05, 7.01], [-6.33, -1.4, 7.24], [-6.33, -0.26, 8.79], [-0.0, 2.26, 9.19], [-6.33, 4.79, 9.49], [-6.33, -3.06, 10.96], [-6.33, -0.53, 11.32], [-7.91, -2.51, 11.68], [0.0, 3.09, 13.12], [-6.33, -3.35, 13.48], [-6.34, -0.82, 13.83], [-0.01, 0.29, 15.3], [-0.0, 2.81, 15.68], [-6.36, 5.32, 16.02], [-6.36, -2.52, 17.58], [-0.07, 0.02, 17.79], [-0.03, 2.5, 18.35], [-1.58, 6.95, 6.76], [-7.91, 0.57, 7.01], [-7.91, 3.08, 7.24], [-7.91, 4.23, 8.79], [-1.58, 6.75, 9.19], [-0.0, 4.79, 9.49], [-7.91, 1.42, 10.96], [-7.91, 3.95, 11.32], [-1.58, 6.46, 11.68], [-1.58, 7.58, 13.12], [-0.0, 5.62, 13.49], [-0.0, 8.14, 13.84], [-1.57, 4.77, 15.3], [-1.58, 7.29, 15.68], [-7.89, 0.85, 16.02], [-7.86, 2.01, 17.53], [-1.5, 4.51, 17.81], [-1.55, 6.99, 18.34], [-0.23, 5.19, 33.57], [-5.5, 2.2, 33.58], [-3.78, 2.18, 32.61], [-6.36, 3.7, 32.58], [-6.42, 0.74, 32.61], [-0.25, 8.19, 31.35], [-4.65, 0.71, 30.15], [-4.65, 3.7, 30.16], [-7.29, 2.2, 30.15], [-0.26, 5.19, 28.9], [-5.54, 2.21, 28.9], [-3.78, 2.2, 27.64], [-6.42, 3.7, 27.62], [-6.42, 0.71, 27.63], [-0.26, 8.18, 26.41], [-4.66, 0.71, 25.18], [-4.67, 3.7, 25.19], [-7.3, 2.21, 25.18], [-0.28, 5.18, 23.92], [-5.53, 2.22, 23.93], [-3.78, 2.18, 22.63], [-6.43, 3.69, 22.66], [-6.43, 0.75, 22.69], [-0.25, 8.2, 21.46], [-4.77, 0.87, 20.13], [-4.76, 3.59, 20.3], [-7.57, 2.16, 20.01], [-2.87, 0.71, 33.57], [-0.23, 2.2, 33.58], [-6.41, -2.3, 32.61], [-1.09, 3.7, 32.58], [-1.14, 0.74, 32.61], [-2.89, 3.7, 31.35], [-7.29, -3.77, 30.15], [-7.29, -0.78, 30.16], [-2.02, 2.2, 30.15], [-2.9, 0.71, 28.9], [-0.26, 2.21, 28.9], [-6.42, -2.28, 27.64], [-1.15, 3.7, 27.62], [-1.14, 0.71, 27.63], [-2.9, 3.7, 26.41], [-7.3, -3.76, 25.18], [-7.31, -0.78, 25.19], [-2.03, 2.2, 25.18], [-2.92, 0.69, 23.92], [-0.27, 2.23, 23.93], [-6.41, -2.25, 22.66], [-1.19, 3.68, 22.65], [-1.14, 0.71, 22.72], [-2.93, 3.68, 21.41], [-7.21, -3.66, 20.34], [-7.48, -0.65, 20.35], [-1.91, 2.16, 20.02], [-5.51, 5.19, 33.57], [-2.87, 6.69, 33.58], [-1.14, 6.66, 32.61], [-3.73, -0.78, 32.58], [-3.78, 5.23, 32.61], [-5.53, -0.78, 31.35], [-2.01, 5.2, 30.15], [-2.01, -0.78, 30.16], [-4.65, -2.28, 30.15], [-5.53, 5.19, 28.9], [-2.9, 6.7, 28.9], [-1.15, 6.69, 27.64], [-3.78, -0.78, 27.62], [-3.78, 5.2, 27.63], [-5.54, -0.78, 26.41], [-2.02, 5.2, 25.18], [-2.03, -0.79, 25.18], [-4.67, -2.28, 25.18], [-5.57, 5.19, 23.93], [-2.91, 6.7, 23.92], [-1.14, 6.68, 22.67], [-3.81, -0.79, 22.63], [-3.8, 5.19, 22.7], [-5.57, -0.71, 21.44], [-2.33, 5.41, 20.34], [-2.07, -0.66, 20.35], [-4.75, -2.1, 20.03]], "largest_force_eV_per_A": 0.064}, "run_times": ["structure search with the learned potential PET-MAD and D3 (171 atoms): 247 s on 16 vCPUs (AMD EPYC).", "r²SCAN+rVV10 relaxation of a slab in our DFT code, 5 runs (81 to 171 atoms): 130 to 356 s each on 16 vCPUs (AMD EPYC, Intel Xeon).", "r²SCAN+rVV10 single point of a slab in our DFT code, 5 runs (81 to 171 atoms): 76 to 354 s each on 16 vCPUs (AMD EPYC, Intel Xeon)."]}